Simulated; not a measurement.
{"property": "hyperfine couplings of a paramagnetic defect, as ESR and ENDOR would see them", "host": "monoclinic HfO₂", "formula": "HfO2", "defect": "S on a site of O", "symbol": "S_O", "charge": 1, "spin_S": "1/2", "lies_on": "site 2 of O's 2 kinds (3 Hf at a mean 2.08 Å in the crystal)", "method": "Every coupling is calculated by DFT, and not measured, in the plane-wave PAW program VASP 6.6.1 (a patched build), with the tensors as in Szász, Hornos, Marsman and Gali (Phys. Rev. B 88, 075202). Each is under its method's name: the screened hybrid HSE06; DD-PBE0, an unscreened hybrid with a share of 1/ε∞ = 0.22 of exact exchange (with ε∞ from r²SCAN in our DFT code); the meta-GGA r²SCAN; or the GGA PBEsol. With less exact exchange a trapped carrier tends to spread further. The cell has 144 sites, on r²SCAN's lattice from our DFT code, with the Γ point alone, a cutoff of 400 eV and the PAW files Hf_sv, O and S_GW. The starting structure and the spin came from an earlier search over sites, shapes and spins, in r²SCAN and HSE06 in our DFT code. HSE06 relaxed it at that spin, aiming at forces under 0.05 eV/Å. Each method was then made self-consistent at that one structure and spin, from HSE06's orbitals. The contact term includes VASP's perturbative term for the core's polarisation at O, which VASP finds with a GGA's potential in every method. It leaves out the frozen core's polarisation at Hf and S. No quadrupole coupling is given for Hf, as the field gradient there depends too much on the PAW file or on spin–orbit coupling. The calculation is scalar-relativistic, with no spin–orbit coupling, and so has no g shift and no orbital term. It has no vibrations either. Nuclear spins, moments and abundances are from EasySpin's table, after Stone (IAEA INDC(NDS)-0658 and 0650).", "lab_check": "For nuclei other than transition-metal guests' own, the method passed its check against 73 measured couplings of 45 centres: HSE06's median error in a coupling's size was 7%, with 65 within 30%. DD-PBE0's was 7%, r²SCAN's 10% and PBEsol's 19%. HSE06's median error in 16 measured quadrupole couplings' sizes was 8%, and 58 of 71 centres had the point group of their source's model. Signs weren't checked, and many of the measured values were read from abstracts or from others' tables. Another 8 measured centres have no finished calculation.", "known_error": "In tests in HSE06 on a few centres, the largest coupling of the atom with the most spin changed by up to 7% in a cell twice as large (5 centres, in SiC, AlN, Si₃N₄ and HfO₂), by up to 3% with a higher cutoff and finer grids (9 centres), and by under 1% when relaxed further (10). In the first two of those tests, weaker couplings changed by up to 11% and 6%. All of those were at the Γ point. For five more centres in smaller cells of InGaZnO₄, In₂O₃ and ZnO, three of them at a mean-value point, the higher cutoff and finer grids changed none by over 4%. In narrower gaps the spin reaches further, and the errors are larger: for Se⁺ in Si, in PBEsol, 512 sites on a mesh changed the nearest Si's coupling by about 20%, and a weaker one by over a factor of two. Each PAW file was tested on a few small radicals or free ions, against all-electron X2C in PySCF in the same functional, with the coupling's operator by our own code. Each isotope below has VASP's error in a for the worst test with s-like spin, and for the worst with pure p or d spin, whose a comes from polarisation alone, where there was such a test. Those errors are percentages of the all-electron HSE06 value, and a positive one lies on the side away from zero. With p or d spin, much of r²SCAN's and PBEsol's difference from HSE06 in a is this error in the core's treatment, so b and the atoms' spins compare the functionals more fairly. The field gradients weren't tested in that way. Quadrupole couplings of B, Zn, Ga, Ge and In may be somewhat off. Searching 61 defects again, with three times the random moves, found a lower state at 7 of their 183 stable charges (4%).", "definitions": "Couplings are for H = S·A·I, with the state's whole spin S, and include the sign of the isotope's magnetic moment. The isotropic part a is the contact term. The axial part b is half of the dipolar principal value of largest size, so an axial tensor has a + 2b along its axis and a − b across it. At g = 2, 28.0 MHz splits a line by 1 mT. Vzz is the electric field gradient's principal value of largest size, and η is |Vxx − Vyy|/|Vzz|. In the methods other than HSE06, b and Vzz are from the principal values whose axes lie nearest to HSE06's. An atom's spin is the net spin, in electrons, of all the space that is nearer to it than to any other atom, so a vacancy's is shared among its neighbours. The parts by angular momentum are those within its PAW sphere, which misses much of a diffuse orbital and can take in some of a neighbour's. Places are in Å from the defect's middle. They and the axes are in the Cartesian frame of the primitive cell below. A small v is a vacancy.", "notes": ["In the search this charge was never the lowest, at any Fermi level in the gap, so it would be seen only out of equilibrium, as after light or irradiation.", "A list of an atom's neighbours stops at twelve, so more can lie within its range of lengths."], "structure_in_HSE06": {"in_words": "One S lies between the sites, with 8 O at 2.35 to 3.00 Å and 4 Hf at 2.43 to 2.89 Å. A 3-fold site of O is empty, 1.01 Å from the S.", "atoms_as_element_x_y_z_spin": ["S -0.13 0.21 0.44 0.55", "Hf -0.64 0.49 -2.40 0.02", "Hf 2.12 0.96 -0.14 0.00", "Hf -1.21 -1.96 0.33 0.01", "O -0.38 -1.24 2.27 0.27", "O -2.08 -0.74 -1.36 0.01", "O 1.13 1.45 -1.99 0.03", "O 0.87 2.59 0.46 0.03", "O 0.54 -1.07 -2.96 0.00", "O 0.66 -2.77 0.51 0.00", "Hf -1.47 0.45 2.86 -0.01", "O -1.66 1.98 -1.14 0.05", "O -2.70 -0.67 1.28 0.00", "O -2.17 1.94 1.48 0.00", "O 2.56 -0.59 1.25 0.01", "O 2.94 -0.64 -1.35 0.00"]}, "spin_on_all_atoms_by_element": {"HSE06": {"Hf": 0.02, "O": 0.43, "S": 0.55}, "DD-PBE0": {"Hf": 0.02, "O": 0.43, "S": 0.54}, "r²SCAN": {"Hf": 0.02, "O": 0.45, "S": 0.53}, "PBEsol": {"Hf": 0.04, "O": 0.47, "S": 0.49}}, "isotopes": {"³³S": {"I": "3/2", "γ/2π_MHz/T": 3.272, "Q_barn": -0.0678, "natural_abundance_percent": 0.76, "tests_on_radicals": {"with s-like spin": {"all_electron_a_in_HSE06_MHz": 230, "VASP's_error_percent": {"HSE06": 1, "r²SCAN": -3, "PBEsol": 3}}, "with pure p spin": {"all_electron_a_in_HSE06_MHz": 34.3, "VASP's_error_percent": {"HSE06": -1, "r²SCAN": -18, "PBEsol": 18}}, "VASP's_error_in_b_in_HSE06_percent": 0}}, "¹⁷O": {"I": "5/2", "γ/2π_MHz/T": -5.774, "Q_barn": -0.0256, "natural_abundance_percent": 0.038, "tests_on_radicals": {"with s-like spin": {"all_electron_a_in_HSE06_MHz": -275, "VASP's_error_percent": {"HSE06": 3, "r²SCAN": 15, "PBEsol": 6}}, "with pure p spin": {"all_electron_a_in_HSE06_MHz": -58.8, "VASP's_error_percent": {"HSE06": 5, "r²SCAN": 69, "PBEsol": 19}}, "VASP's_error_in_b_in_HSE06_percent": 2}}, "¹⁷⁷Hf": {"I": "7/2", "γ/2π_MHz/T": 1.728, "Q_barn": 3.37, "natural_abundance_percent": 18.6, "tests_on_radicals": {"with pure d spin": "none", "with s-like spin": {"all_electron_a_in_HSE06_MHz": 511, "VASP's_error_percent": {"HSE06": 10, "r²SCAN": 10, "PBEsol": 12}}, "VASP's_error_in_b_in_HSE06_percent": -7}}}, "about_the_shells": "No symmetry was imposed on the runs. The approximate point group has those of the crystal's operations that keep the nearby atoms within 0.07 Å (0.2 Å in a flexible network, if its bonds match), and the main spins and their couplings within 15%, in HSE06 or on a mesh if one was run. Spins and tensors are averaged over it, since the supercell and its k-point often have less symmetry than the defect. Where they split like nuclei by more than that, the group found is too low. A shell is the nuclei of one element that lie about as far from the defect's middle and whose principal values match within about 5% of the largest, by symmetry or by chance. Its values are their mean, and its place, neighbours and axis are those of one of them. Only the defect's own atoms, those with the most spin and the most strongly coupled are given, and none that lies nearly as close to the defect's image in the next cell. The values are for one frozen structure, whose spin can be gathered on fewer atoms than ESR finds. A real centre that hops or tunnels between like distortions shows their average, and one on another of the host's sites may differ.", "approximate_point_group": "C1", "shells": [{"nucleus": "³³S", "count": 1, "role": "the defect's own and the one with the most spin in HSE06", "place_Å": "-0.13 0.21 0.44", "neighbours": "2 O at 2.35 to 2.58 Å and 4 Hf at 2.43 to 2.89 Å", "spin_on_each_atom": {"HSE06": 0.548, "DD-PBE0": 0.544, "r²SCAN": 0.528, "PBEsol": 0.491}, "spin_in_its_sphere_in_HSE06": {"s": 0.014, "p": 0.363, "d": 0.005}, "isotropic_a_MHz": {"HSE06": 27.2, "DD-PBE0": 24.4, "r²SCAN": 49.6, "PBEsol": 25.5}, "axial_b_MHz": {"HSE06": 59.2, "DD-PBE0": 58.7, "r²SCAN": 56.6, "PBEsol": 52.7}, "principal_values_in_HSE06_MHz": [146, -32.3, -31.7], "axis_of_b_in_HSE06": "-0.26 0.69 -0.68", "quadrupole_coupling_eQVzz/h_MHz": {"HSE06": -32.5, "DD-PBE0": -32.3, "r²SCAN": -30.2, "PBEsol": -28.7}, "η_in_HSE06": 0.16}, {"nucleus": "¹⁷O", "count": 1, "place_Å": "-0.38 -1.24 2.27", "from_the_nearest_atom_with_the_most_spin_Å": 2.35, "neighbours": "3 Hf at 2.06 to 2.23 Å and 1 S at 2.35 Å", "spin_on_each_atom": {"HSE06": 0.269, "DD-PBE0": 0.268, "r²SCAN": 0.263, "PBEsol": 0.251}, "spin_in_its_sphere_in_HSE06": {"s": 0.008, "p": 0.234}, "isotropic_a_MHz": {"HSE06": -52.7, "DD-PBE0": -50.3, "r²SCAN": -62.3, "PBEsol": -34.4}, "core's_part_of_a_in_HSE06_MHz": 38.9, "axial_b_MHz": {"HSE06": -45.4, "DD-PBE0": -45.0, "r²SCAN": -43.9, "PBEsol": -39.9}, "principal_values_in_HSE06_MHz": [-143, -7.76, -6.98], "axis_of_b_in_HSE06": "-0.27 -0.60 0.76", "quadrupole_coupling_eQVzz/h_MHz": {"HSE06": -3.09, "DD-PBE0": -3.09, "r²SCAN": -3.01, "PBEsol": -2.79}, "η_in_HSE06": 0.31}, {"nucleus": "¹⁷O", "count": 1, "place_Å": "-1.66 1.98 -1.14", "from_the_nearest_atom_with_the_most_spin_Å": 2.82, "neighbours": "4 Hf at 2.16 to 2.28 Å", "spin_on_each_atom": {"HSE06": 0.051, "DD-PBE0": 0.052, "r²SCAN": 0.055, "PBEsol": 0.058}, "spin_in_its_sphere_in_HSE06": {"s": 0.002, "p": 0.039}, "isotropic_a_MHz": {"HSE06": -18.3, "DD-PBE0": -17.9, "r²SCAN": -20.7, "PBEsol": -14.6}, "core's_part_of_a_in_HSE06_MHz": 6.37, "axial_b_MHz": {"HSE06": -7.82, "DD-PBE0": -7.9, "r²SCAN": -8.51, "PBEsol": -8.57}, "principal_values_in_HSE06_MHz": [-34.0, -10.5, -10.5], "axis_of_b_in_HSE06": "-0.57 0.64 -0.52", "quadrupole_coupling_eQVzz/h_MHz": {"HSE06": -0.62, "DD-PBE0": -0.62, "r²SCAN": -0.61, "PBEsol": -0.64}, "η_in_HSE06": 0.26}, {"nucleus": "¹⁷⁷Hf", "count": 1, "place_Å": "2.12 0.96 -0.14", "from_the_nearest_atom_with_the_most_spin_Å": 2.44, "neighbours": "6 O at 2.06 to 2.17 Å and 1 S at 2.44 Å", "spin_on_each_atom": {"HSE06": -0.002, "DD-PBE0": -0.002, "r²SCAN": -0.004, "PBEsol": 0.001}, "spin_in_its_sphere_in_HSE06": {"p": -0.001, "d": -0.003}, "isotropic_a_MHz": {"HSE06": -13.9, "DD-PBE0": -13.5, "r²SCAN": -16.6, "PBEsol": -10.3}, "axial_b_MHz": {"HSE06": -0.72, "DD-PBE0": -0.7, "r²SCAN": -0.87, "PBEsol": -0.51}, "principal_values_in_HSE06_MHz": [-15.3, -13.4, -12.9], "axis_of_b_in_HSE06": "0.78 0.54 -0.31"}, {"nucleus": "¹⁷O", "count": 1, "place_Å": "1.13 1.45 -1.99", "from_the_nearest_atom_with_the_most_spin_Å": 3.0, "neighbours": "3 Hf at 2.06 to 2.15 Å", "spin_on_each_atom": {"HSE06": 0.027, "DD-PBE0": 0.028, "r²SCAN": 0.028, "PBEsol": 0.031}, "spin_in_its_sphere_in_HSE06": {"s": 0.001, "p": 0.02}, "isotropic_a_MHz": {"HSE06": -6.87, "DD-PBE0": -6.66, "r²SCAN": -8.15, "PBEsol": -5.11}, "core's_part_of_a_in_HSE06_MHz": 3.24, "axial_b_MHz": {"HSE06": -4.12, "DD-PBE0": -4.14, "r²SCAN": -4.37, "PBEsol": -4.38}, "principal_values_in_HSE06_MHz": [-15.1, -2.77, -2.73], "axis_of_b_in_HSE06": "-0.36 -0.35 0.87", "quadrupole_coupling_eQVzz/h_MHz": {"HSE06": 1.92, "DD-PBE0": 1.87, "r²SCAN": 1.69, "PBEsol": 1.59}, "η_in_HSE06": 0.48}, {"nucleus": "¹⁷O", "count": 1, "place_Å": "0.87 2.59 0.46", "from_the_nearest_atom_with_the_most_spin_Å": 2.58, "neighbours": "3 Hf at 2.07 to 2.14 Å", "spin_on_each_atom": {"HSE06": 0.025, "DD-PBE0": 0.026, "r²SCAN": 0.029, "PBEsol": 0.034}, "spin_in_its_sphere_in_HSE06": {"s": 0.001, "p": 0.021}, "isotropic_a_MHz": {"HSE06": -5.72, "DD-PBE0": -5.54, "r²SCAN": -6.77, "PBEsol": -4.36}, "core's_part_of_a_in_HSE06_MHz": 3.4, "axial_b_MHz": {"HSE06": -4.39, "DD-PBE0": -4.47, "r²SCAN": -5.07, "PBEsol": -5.3}, "principal_values_in_HSE06_MHz": [-14.5, -1.44, -1.23], "axis_of_b_in_HSE06": "0.57 0.78 0.27", "quadrupole_coupling_eQVzz/h_MHz": {"HSE06": -1.37, "DD-PBE0": -1.33, "r²SCAN": -1.21, "PBEsol": -1.11}, "η_in_HSE06": 0.85}, {"nucleus": "¹⁷⁷Hf", "count": 1, "place_Å": "-1.21 -1.96 0.33", "from_the_nearest_atom_with_the_most_spin_Å": 2.43, "neighbours": "6 O at 2.05 to 2.25 Å and 1 S at 2.43 Å", "spin_on_each_atom": {"HSE06": 0.011, "DD-PBE0": 0.012, "r²SCAN": 0.012, "PBEsol": 0.015}, "spin_in_its_sphere_in_HSE06": {"p": 0.001, "d": 0.007}, "isotropic_a_MHz": {"HSE06": 7.8, "DD-PBE0": 8.07, "r²SCAN": 8.38, "PBEsol": 9.15}, "axial_b_MHz": {"HSE06": 3.09, "DD-PBE0": 3.11, "r²SCAN": 3.05, "PBEsol": 3.26}, "principal_values_in_HSE06_MHz": [14.0, 5.08, 4.36], "axis_of_b_in_HSE06": "0.45 0.85 -0.27"}, {"nucleus": "¹⁷O", "count": 1, "place_Å": "2.56 -0.59 1.25", "from_the_nearest_atom_with_the_most_spin_Å": 2.92, "neighbours": "4 Hf at 2.13 to 2.29 Å", "spin_on_each_atom": {"HSE06": 0.014, "DD-PBE0": 0.014, "r²SCAN": 0.016, "PBEsol": 0.017}, "spin_in_its_sphere_in_HSE06": {"s": 0.001, "p": 0.011}, "isotropic_a_MHz": {"HSE06": -6.39, "DD-PBE0": -6.29, "r²SCAN": -7.17, "PBEsol": -5.66}, "core's_part_of_a_in_HSE06_MHz": 1.76, "axial_b_MHz": {"HSE06": -2.38, "DD-PBE0": -2.41, "r²SCAN": -2.69, "PBEsol": -2.71}, "principal_values_in_HSE06_MHz": [-11.2, -4.08, -3.93], "axis_of_b_in_HSE06": "0.92 -0.28 0.27", "quadrupole_coupling_eQVzz/h_MHz": {"HSE06": -0.91, "DD-PBE0": -0.9, "r²SCAN": -0.86, "PBEsol": -0.82}, "η_in_HSE06": 0.68}], "agreement_between_methods": {"about": "Each is against HSE06. The overlap is 1 − Σ|s − s′|/Σ(|s| + |s′|) over all atoms, and is 1 where their spins are the same. The counts and the mean are over the shells above that have a principal value of 5 MHz or more in HSE06, and the mean is of the changes' sizes, in the principal value whose axis lies nearest to that of HSE06's largest. DD-PBE0 has nearly HSE06's share of exact exchange in this host, so their agreement is little test.", "DD-PBE0": {"overlap_of_the_atoms'_spins": 0.99, "shells_with_the_same_sign_of_a": "8 of 8", "same_strongest_shell": true, "mean_change_in_the_largest_principal_value_percent": 2}, "r²SCAN": {"overlap_of_the_atoms'_spins": 0.97, "shells_with_the_same_sign_of_a": "8 of 8", "same_strongest_shell": true, "mean_change_in_the_largest_principal_value_percent": 11}, "PBEsol": {"overlap_of_the_atoms'_spins": 0.93, "shells_with_the_same_sign_of_a": "8 of 8", "same_strongest_shell": true, "mean_change_in_the_largest_principal_value_percent": 11}}, "host_crystal": {"space_group": "P2_1/c", "primitive_cell_Å": ["5.1136 0.0000 -0.0068", "0.0000 5.1816 0.0000", "-0.8647 0.0000 5.2237"], "supercell_matrix": [[-1, 2, -1], [1, 2, 1], [2, -1, -1]], "nearest_image_Å": 12.4}, "run_times": ["a rough start in PBEsol or PBEsol+U, an HSE06 relaxation, and the couplings in HSE06 and then in the three other methods, in VASP (144 atoms): 5,018 s on 16 vCPUs (AMD EPYC)."]}